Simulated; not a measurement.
{"formula": "BaCa3Se4", "space_group": "P6_3/mmc", "property": "relaxed structure and formation energy", "method": {"name": "r²SCAN+rVV10", "program": "dft", "known_error": "On compounds with a large volume per atom in our tests, it missed measured formation enthalpies by 0.06 eV per atom and volumes by 1.7% on average. Its competing phases and elements may have used any of our builds. Put on one zero, their energies agreed within 0.13 meV per atom in nine of ten, but about one magnetic run in fifty ended in another state."}, "notes": ["A learned potential took the relaxation's first steps, and DFT finished it. No distortion of lower symmetry was looked for, except any that an order of spins or orbitals brings, so the crystal may be unstable against one.", "The hull is built from a list of measured and predicted phases of these elements, in the same method. Most of those were relaxed by a learned potential and then loosely by DFT, which in a few left the potential's cell as it was.", "A label such as Ca1 counts that element's sites, in the structure's order.", "The formation energy is relative to bcc Ba, fcc Ca and trigonal Se.", "Our list of phases has no other structure of this formula, so none was compared.", "The gap in r²SCAN+rVV10 is typically 20 to 30% too narrow, by our tests."], "values": {"formation_energy_eV_per_atom": -2.315, "energy_above_hull_meV_per_atom": 37, "cohesive_energy_eV_per_atom": 4.77, "band_gap_eV": 2.18, "gap_is_direct": false, "least_direct_gap_eV": 3.01, "density_g_per_cm3": 4.25, "volume_Å3_per_atom": 28.01, "magnetic_order": "none", "dimensions_of_bonding": 3, "is_polar": false, "nearest_neighbours_Å": {"Ca–Se": 2.97, "Ba–Se": 3.23}, "neighbours": {"Ba": "6 Se at 3.23 Å [BaSe₆ trigonal prism]", "Ca1": "6 Se at 2.98 Å [CaSe₆ octahedron]", "Ca2": "6 Se (3 at 2.97 and 3 at 2.98 Å) [CaSe₆ octahedron]", "Se1": "3 Ca at 2.97 Å and 3 Ba at 3.23 Å", "Se2": "6 Ca at 2.98 Å"}, "lowest_mixture_of_other_formulas": [{"formula": "CaSe", "space_group": "Fm-3m", "share_of_atoms": 0.75, "formation_energy_eV_per_atom": -2.337, "structure_is_from": "the Materials Project"}, {"formula": "BaSe", "space_group": "Fm-3m", "share_of_atoms": 0.25, "formation_energy_eV_per_atom": -2.395, "structure_is_from": "the Materials Project"}], "energy_above_that_mixture_meV_per_atom": 37}, "structure": {"cell": {"a": 4.267, "c": 28.421}, "sites": [["Ba", "2c", "1/3", "2/3", 0.25], ["Ca", "2a", 0, 0, 0], ["Ca", "4f", "1/3", "2/3", 0.6181], ["Se", "4e", 0, 0, 0.1768], ["Se", "4f", "1/3", "2/3", 0.0591]], "relaxed_in": "r²SCAN+rVV10", "before_relaxation": {"source": "a calculated one from the Alexandria database", "space_group": "P6_3/mmc", "cell": {"a": 4.316, "c": 28.641}, "sites": [["Ba", "2c", "1/3", "2/3", 0.25], ["Ca", "2a", 0, 0, 0], ["Ca", "4f", "1/3", "2/3", 0.6182], ["Se", "4e", 0, 0, 0.1768], ["Se", "4f", "1/3", "2/3", 0.0591]]}}, "notes_on_the_results": {"notes": ["Through its 6 Se, Ba shares edges with 6 Ba and 6 Ca, and corners with 6 Ca. Through its 6 Se, Ca1 shares edges with 12 Ca, and corners with 6 Ca (Ca–Se–Ca 180°). Through its 6 Se, Ca2 shares edges with 3 Ba and 9 Ca, and corners with 3 Ba and 3 Ca (Ca–Se–Ca 180°).", "No moments survive from a start with parallel spins.", "The band gap is indirect, from Γ to M. The least direct gap lies at M."]}, "run_times": {"relaxation_and_ground_state": ["The learned potential PET-MAD, first guess at the structure, which DFT may not use (16 atoms): 9 s on 4 vCPUs (Intel Xeon).", "r²SCAN+rVV10 single point, 2 runs (16 atoms): 18 s (27 k-points, spin-polarised) and 32 s (162 k-points) on 4 vCPUs (AMD EPYC).", "r²SCAN+rVV10 relaxation (16 atoms, 27 k-points, 5 steps): 22 s on 4 vCPUs (AMD EPYC).", "r²SCAN+rVV10 single point with band energies (16 atoms, 27 k-points, bands at 33 k-points): 12 s on 16 vCPUs (AMD EPYC).", "r²SCAN+rVV10 single point with band energies (16 atoms, 27 k-points, bands at 8 k-points): 20 s on 4 vCPUs (AMD EPYC).", "Together these used 9.9 vCPU-minutes."]}}